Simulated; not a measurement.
{"film": "amorphous In–Ga oxide (In:Ga = 3:1)", "defect": "one added H", "method": "Plane-wave PAW DFT in VASP 6.6.1, with the potentials In_d, Ga_d_GW, Zn, O and H, at 450 eV, in a periodic amorphous cell of about 72 metal atoms, made self-consistent at the one k-point (¼, ¼, ¼). Each run begins with a rough one in PBEsol, which in a charged cell gives a BRMIX warning, as it starts from neutral atoms. Every run is a single point at a structure that r²SCAN relaxed in our DFT code, in a cell that a learned potential had quenched. A defect's structure is a minimum from a search about one site. It needn't be the lowest there, nor its charge the stable one. The cell has one defect for about 100 O, and a uniform background cancels any charge. Its O are matched to the perfect film's by the least movement, which also names any vacant site, and a distance from the defect is from the nearest of that site and its H. r²SCAN and LAK are meta-GGAs, and HSE06 is a screened hybrid. A shift is a core electron's binding energy, as XPS sees it, less its element's mean in the perfect cell. An initial-state shift has no hole, and is that of the depth of r²SCAN's 1s level, for the metals too. A shift with the hole comes from the cost in total energy of taking an electron from one atom's O 1s, In 3d, Ga 2p or Zn 2p shell and out of the cell, while the valence electrons relax, without spin, and the atoms and the other core electrons are held. That cost less the 1s level's depth is set against its mean over eight O, or two atoms of that metal, drawn at random from the perfect cell, and the difference is added to the initial-state shift. A defect's cell is aligned with the perfect one on the levels of the half of the atoms that lie furthest from the defect. The atoms described are any hydroxyl's O, the nearest metal to any H on metal and, where electrons are trapped, the nearby metal or pair of metals whose spheres gain most s electrons in r²SCAN. Beside an H, those must also match the metals that hold the electrons in our DFT code. If that leaves no O or no metal, the most changed one is added, which is that within 4 Å whose 1s level the defect moves most, up or down. In, Ga and Zn count as bonded to O within 2.65, 2.35 and 2.5 Å, and to H within 2.45, 2.2 and 2.25, and H to O within 1.3.", "film's_making": "The film is modelled by 8 cubic, periodic and stoichiometric cells of 180 atoms, with no surface and no hydrogen of their own. A learned potential cooled each from a melt, at 10 K/ps from 1,900 to 700 K, at no pressure. r²SCAN relaxed the cells to zero pressure, though a cube keeps a shear stress of about 1 GPa, and aged them: it put a vacancy (neutral, and +2) or a proton at each O, or a hydride beside each metal atom, relaxed, undid that and relaxed again, and kept any form that was over 0.04 eV lower with no O–O or metal–metal bond. A wider search can still find lower ones. A sputtered or ALD film isn't made so, and its structure may differ.", "known_errors": "An initial-state shift can have the wrong sign beside a defect: in our first 450 or so defects, r²SCAN's hole added 0.4 to 1.0 eV at a hydroxyl, and took 0.3 to 1.0 eV from a metal with trapped electrons, 0.2 ± 0.1 from a hydride's metal and 0.1 ± 0.2 from an O beside a vacancy. Beside a charged defect that was alone, with no free carriers, the shifts would be roughly 0.2 eV higher for each positive charge and lower for each negative one, which can be 100% of them, and that isn't added. The few drawn atoms leave the zero of the shifts with a hole unsure by about 0.04 eV, or 8% of a shift of 0.5 eV. In five defects' cells, a cutoff of 600 eV or four k-points moved r²SCAN's shifts by at most 0.01 eV, or 2% of their mean size. Between gases, such shifts were within about 5% of those of PySCF with all electrons, though each metal had only two or three gases. No larger cell was tried, and no second code has repeated a film.", "lab_check": "Against hydroxyls' measured O 1s shifts in eight crystalline hydroxides and oxyhydroxides, r²SCAN's were 14% (0.16 eV) off on average, mostly too small, which passes our bar of 25%. LAK's and HSE06's were 12% off. In amorphous InGaZnO₄, ZnGa₂O₄ and ZnAl₂O₄, seven separations of O 1s from a metal's line, less the same in that metal's own oxide, were 92% (0.23 eV) off in r²SCAN, which misses that bar, though the sources themselves scatter by 0.1 to 0.3 eV. The shifts of metal–metal bonds in GaSe and InSe had the right sign and were 33% too small, but are too few for a test. No shift at a vacancy or a hydride was checked.", "series": "XPS shifts: added H atoms in amorphous In–Ga oxide (In:Ga = 3:1)", "cell": {"name": "cell 4, site 89", "atoms_with_no_defect": "In54 Ga18 O108", "side_Å": 13.26, "film's_density_g/cm³": 6.51}, "charge": "−1", "hydrogen_is": "H on metal", "atoms_within_4_Å_of_the_defect_or_described_below,_by_their_numbers_in_this_cell,_xyz_in_Å": "H 180: 0.00 0.00 0.00; Ga 54: 1.24 -0.43 -1.05; In 26: -1.61 0.32 0.58; O 106: 1.26 -1.86 0.25; O 140: -0.50 2.26 0.58; O 80: -0.14 -0.99 -2.26; O 178: 1.60 1.42 -1.26; Ga 67: -0.17 -2.18 1.43; O 89: -0.40 -0.23 2.59; In 46: 0.84 1.56 2.26; O 173: -2.01 -1.75 1.08; O 84: 2.60 0.92 1.30; O 94: -2.91 -0.07 -1.04; In 7: 0.16 3.03 -1.51; O 104: -1.77 2.14 -2.01; In 6: -1.71 0.11 -3.02; O 139: 2.77 -1.18 -1.90; O 167: -2.98 1.24 1.88; In 41: 2.82 2.58 0.05; O 161: -0.32 -3.90 0.64", "about_this_form": ["This form came from a search for H on metal, which usually isn't the lowest at this charge: in r²SCAN a hydroxyl beside a metal–metal bond is often lower.", "The film doesn't go back once this defect is undone, so its changes include a lasting rearrangement."], "atoms": [{"line": "O 1s of atom 161", "is": "the most changed O within 4 Å", "neighbours_(and_how_many_O_each_metal_has)": "Ga at 1.80 Å (4 O), Ga at 1.90 Å (5 O), In at 2.04 Å (5 O)", "from_the_defect_Å": 3.96, "in_the_perfect_film": "Ga at 1.85 Å (4 O), Ga at 1.89 Å (5 O), In at 2.03 Å (4 O)", "moved_from_there_Å": 0.31, "initial-state_shift_in_r²SCAN_eV": -0.34, "of_which_the_change_from_the_perfect_film_eV": -0.7, "shift_with_the_hole_eV": {"r²SCAN": 0.03, "LAK": 0.02, "HSE06": 0.03}}, {"line": "Ga 2p of atom 54", "is": "the nearest metal to an H on metal", "neighbours": "O at 1.91, 1.91, 1.92 and 1.93 Å; H at 1.68 Å; nearest metal Ga at 3.21 Å", "from_the_defect_Å": 1.68, "in_the_perfect_film": "O at 1.83, 1.84, 1.85 and 1.88 Å; nearest metal Ga at 3.15 Å", "moved_from_there_Å": 0.22, "initial-state_shift_in_r²SCAN_eV": -0.07, "of_which_the_change_from_the_perfect_film_eV": -0.15, "shift_with_the_hole_eV": {"r²SCAN": -0.25, "LAK": -0.28, "HSE06": -0.26}}], "other_atoms_within_4_Å": {"columns": "the atom (and its neighbours), its distance from the defect in Å, its initial-state shift in r²SCAN, and the change in that from the perfect film, in eV", "rows": ["In 26 (5 O and 1 H, was 6 O) 1.74 0.07 -0.13", "O 106 (InGa2) 2.27 -0.33 -0.43", "O 140 (In4) 2.39 -0.17 -0.28", "O 80 (In2Ga) 2.47 0.10 -0.24", "O 178 (In2Ga) 2.48 -0.40 -0.28", "Ga 67 (5 O) 2.61 -0.11 -0.14", "O 89 (In4Ga) 2.63 0.17 0.12", "In 46 (6 O) 2.87 -0.24 -0.09", "O 173 (In3Ga) 2.87 0.04 0.06", "O 84 (In3) 3.05 -0.25 0.03", "O 94 (In4) 3.09 0.38 -0.15", "In 7 (6 O) 3.38 -0.13 -0.05", "O 104 (In3Ga) 3.43 0.26 -0.01", "In 6 (6 O) 3.47 0.13 0.00", "O 139 (Ga3) 3.56 0.20 -0.30", "O 167 (In4) 3.74 0.43 0.17", "In 41 (5 O) 3.82 0.21 0.02"]}, "initial-state_shifts_in_r²SCAN_of_the_cell's_108_O": {"mean_change_from_the_perfect_film_of_the_12_within_4_Å_eV": -0.17, "greatest_eV": {"here": 0.74, "at_the_same_sites_in_the_perfect_film": 0.73}, "number_over_+0.8_eV": {"here": 0, "at_the_same_sites_in_the_perfect_film": 0}}, "rough_addition_to_the_shifts_beside_the_defect_if_it_were_alone,_with_no_background_or_free_carriers,_as_a_point_charge_in_the_film's_calculated_static_permittivity_eV": -0.17, "mean_seconds_for_one_hole_on_16_vCPUs,_with_the_last_two_starting_from_r²SCAN's_orbitals": {"the start in PBEsol": 254, "r²SCAN": 417, "LAK": 620, "HSE06": 2504}, "run_times": ["r²SCAN ground state, with core levels and field gradients, in VASP, 2 runs (180 to 181 atoms): 552 to 586 s each on 16 vCPUs (AMD EPYC, Intel Xeon).", "single points with a core hole in r²SCAN, then LAK, then HSE06, in VASP, 2 runs (181 atoms): 3,156 to 4,439 s each on 16 vCPUs (AMD EPYC).", "LAK ground state, with core levels and field gradients, in VASP (181 atoms): 1,212 s on 16 vCPUs (AMD EPYC).", "HSE06 ground state, with core levels and field gradients, in VASP (181 atoms): 2,871 s on 16 vCPUs (Intel Xeon)."]}